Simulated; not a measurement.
{"formula": "TlI", "space_group": "Pm-3m", "property": "formation and cohesive energy", "units": {"formation energy": "eV per atom", "cohesive energy": "eV per atom"}, "notes": ["These energies are for 0 K, without zero-point motion, and without spin–orbit coupling unless their method names it.", "The starting structure is a calculated one from the Materials Project, with 2 atoms in the primitive cell.", "A method without structure_from relaxed the crystal itself. Its time sums all of its runs on this crystal, with any search of magnetic orders. A method with structure_from starts from that ground state, whose runs its time leaves out, and so does one with relaxed_again_from, which then relaxes the crystal by its own method. Runs on elements and free atoms, which many crystals share, are mostly left out too. Machines differ, so like runs' times can differ severalfold. K-points are counted before symmetry."], "calculated": {"the local density approximation": [{"method": "LDA", "program": "our DFT code", "notes": ["Its PAW files were made for PBE, and in tests two programs' LDA formation energies typically differed by 0.01 eV per atom, and by 0.02 in oxides."], "values": {"formation energy": -0.533}, "vCPU_hours": 0.028, "longest_run": "Our DFT code, LDA relaxation (2 atoms, 9×9×9 k-mesh, 4 steps): 10 s on 4 vCPUs (Intel Xeon)"}], "GGAs": [{"method": "AM05", "program": "VASP 6.6.1", "values": {"formation energy": -0.559}}, {"method": "BLYP", "program": "our DFT code", "values": {"formation energy": -0.685}, "vCPU_hours": 0.043, "longest_run": "Our DFT code, BLYP relaxation (2 atoms, 108 k-points, 8 steps): 22 s on 4 vCPUs (Intel Xeon)"}, {"method": "PBE", "program": "our DFT code", "values": {"formation energy": -0.631}, "vCPU_hours": 0.013, "longest_run": "Our DFT code, PBE single point (2 atoms, 108 k-points, spin-polarised): 3 s on 4 vCPUs (AMD EPYC)"}, {"method": "PBEsol", "program": "our DFT code", "values": {"formation energy": -0.568}, "vCPU_hours": 0.022, "longest_run": "Our DFT code, PBEsol relaxation (2 atoms, 9×9×9 k-mesh, 4 steps): 5 s on 4 vCPUs (Intel Xeon)"}, {"method": "revPBE", "program": "our DFT code", "values": {"formation energy": -0.644}, "vCPU_hours": 0.026, "longest_run": "Our DFT code, revPBE relaxation (2 atoms, 108 k-points, 8 steps): 8 s on 4 vCPUs (Intel Xeon)"}, {"method": "RPBE", "program": "our DFT code", "values": {"formation energy": -0.66}, "vCPU_hours": 0.033, "longest_run": "Our DFT code, RPBE relaxation (2 atoms, 500 k-points, 4 steps): 8 s on 4 vCPUs (Intel Xeon)"}], "GGAs with dispersion forces": [{"method": "BEEF-vdW", "program": "VASP 6.6.1", "values": {"formation energy": -0.699}}, {"method": "optB86b-vdW", "program": "VASP 6.6.1", "values": {"formation energy": -0.63}}, {"method": "optB88-vdW", "program": "VASP 6.6.1", "values": {"formation energy": -0.663}}, {"method": "PBE+D3", "program": "our DFT code", "values": {"formation energy": -0.625}, "vCPU_hours": 0.016, "longest_run": "Our DFT code, PBE+D3 relaxation (2 atoms, 108 k-points, 8 steps): 5 s on 4 vCPUs (AMD EPYC)"}, {"method": "rev-vdW-DF2", "program": "VASP 6.6.1", "values": {"formation energy": -0.632}}, {"method": "revPBE+D3", "program": "our DFT code", "caution": "Some of these results are doubtful; see the notes after them.", "values": {"formation energy": -0.676}, "vCPU_hours": 0.026, "longest_run": "Our DFT code, revPBE+D3 single point (2 atoms, 108 k-points, spin-polarised): 6 s on 4 vCPUs (Intel Xeon)", "notes_on_the_results": {"notes": ["D3's coefficients change steeply with this crystal's size, which may have given it a false cell, energy, modulus or magnetic order."]}}, {"method": "rVV10", "program": "VASP 6.6.1", "values": {"formation energy": -0.636}}, {"method": "vdW-DF-cx", "program": "VASP 6.6.1", "values": {"formation energy": -0.607}}, {"method": "vdW-DF2", "program": "VASP 6.6.1", "values": {"formation energy": -0.743}}, {"method": "vdW-DF3-opt2", "program": "VASP 6.6.1", "values": {"formation energy": -0.624}}], "meta-GGAs": [{"method": "LAK", "program": "VASP 6.6.1", "values": {"formation energy": -0.81}}, {"method": "MS2", "program": "VASP 6.6.1", "values": {"formation energy": -0.559}}, {"method": "OFR2", "program": "VASP 6.6.1", "notes": ["In our tests this functional took one or more elements, which it isn't run on, to energies that seem too low by over 0.1 eV per atom. A compound could do the same."], "values": {"formation energy": -0.657}}, {"method": "revTPSS", "program": "VASP 6.6.1", "notes": ["In our tests this functional took one or more elements, which it isn't run on, to energies that seem too low by over 0.1 eV per atom. A compound could do the same."], "values": {"formation energy": -0.613}}, {"method": "r²SCAN", "program": "our DFT code", "values": {"formation energy": -0.736, "cohesive energy": 2.41}, "vCPU_hours": 0.048, "longest_run": "Our DFT code, r²SCAN relaxation (2 atoms, 108 k-points, 4 steps): 15 s on 4 vCPUs (Intel Xeon)"}, {"method": "r²SCAN+D3", "program": "our DFT code", "values": {"formation energy": -0.726}, "vCPU_hours": 0.039, "longest_run": "Our DFT code, r²SCAN+D3 relaxation (2 atoms, 108 k-points, 8 steps): 12 s on 4 vCPUs (Intel Xeon)"}, {"method": "r²SCAN+D4", "program": "our DFT code", "values": {"formation energy": -0.744}, "vCPU_hours": 0.03, "longest_run": "Our DFT code, r²SCAN+D4 single point (2 atoms, 108 k-points, spin-polarised): 6 s on 4 vCPUs (Intel Xeon)"}, {"method": "r²SCAN+rVV10", "program": "our DFT code", "values": {"formation energy": -0.715, "cohesive energy": 2.62}, "vCPU_hours": 0.074, "longest_run": "Our DFT code, r²SCAN+rVV10 relaxation (2 atoms, 500 k-points, 4 steps): 31 s on 4 vCPUs (Intel Xeon)"}, {"method": "r²SCAN-L", "program": "VASP 6.6.1", "notes": ["In our tests this functional took one or more elements, which it isn't run on, to energies that seem too low by over 0.1 eV per atom. A compound could do the same."], "values": {"formation energy": -0.749}}, {"method": "SCAN", "program": "VASP 6.6.1", "values": {"formation energy": -0.655}}, {"method": "r²SCAN+rVV10, corrected for spin–orbit coupling", "program": "our DFT code", "structure_from": "r²SCAN+rVV10", "spin_orbit_shift_from": {"formation energy": "r²SCAN+rVV10+SOC in our DFT code"}, "values": {"formation energy": -0.628}, "vCPU_hours": 0.032, "longest_run": "Our DFT code, r²SCAN+rVV10+SOC single point with band energies (2 atoms, 5×5×5 k-mesh, with a search for the band edges over many further k-points): 23 s on 4 vCPUs (Intel Xeon)"}, {"method": "r²SCAN, corrected for spin–orbit coupling", "program": "our DFT code", "structure_from": "r²SCAN", "spin_orbit_shift_from": {"formation energy": "r²SCAN+SOC in our DFT code"}, "values": {"formation energy": -0.648}, "vCPU_hours": 0.041, "longest_run": "Our DFT code, r²SCAN+SOC single point with band energies (2 atoms, 5×5×5 k-mesh, with a search for the band edges over many further k-points): 31 s on 4 vCPUs (Intel Xeon)"}], "hybrid functionals": [{"method": "B3LYP", "program": "our DFT code", "values": {"formation energy": -0.77}, "vCPU_hours": 0.13, "longest_run": "Our DFT code, r²SCAN relaxation (2 atoms, 108 k-points, 4 steps): 15 s on 4 vCPUs (Intel Xeon)"}, {"method": "HSE06", "program": "our DFT code", "values": {"formation energy": -0.7}, "vCPU_hours": 0.49, "longest_run": "Our DFT code, HSE06 relaxation (2 atoms, 54 k-points, 4 steps): 73 s on 16 vCPUs (Intel Xeon)"}, {"method": "HSE06+D3", "program": "our DFT code", "values": {"formation energy": -0.669}, "vCPU_hours": 0.48, "longest_run": "Our DFT code, HSE06+D3 relaxation (2 atoms, 5×5×5 k-mesh, 5 steps): 64 s on 16 vCPUs (Intel Xeon)"}, {"method": "HSEsol", "program": "our DFT code", "values": {"formation energy": -0.653}, "vCPU_hours": 0.23, "longest_run": "Our DFT code, HSEsol single point with band energies (2 atoms, 128 k-points, bands at 2 k-points): 28 s on 16 vCPUs (Intel Xeon)"}, {"method": "PBE0", "program": "our DFT code", "values": {"formation energy": -0.723}, "vCPU_hours": 0.33, "longest_run": "Our DFT code, PBE0 relaxation (2 atoms, 54 k-points, 4 steps): 50 s on 16 vCPUs (Intel Xeon)"}, {"method": "r²SCAN0", "program": "our DFT code", "values": {"formation energy": -0.799}, "vCPU_hours": 0.19, "longest_run": "Our DFT code, r²SCAN0 relaxation (2 atoms, 54 k-points, 3 steps): 24 s on 16 vCPUs (Intel Xeon)"}, {"method": "r²SCANh", "program": "our DFT code", "values": {"formation energy": -0.764}, "vCPU_hours": 0.23, "longest_run": "Our DFT code, r²SCANh relaxation (2 atoms, 54 k-points, 3 steps): 28 s on 16 vCPUs (Intel Xeon)"}, {"method": "HSE06, corrected for spin–orbit coupling", "program": "our DFT code", "structure_from": "HSE06", "spin_orbit_shift_from": {"formation energy": "r²SCAN+SOC in our DFT code"}, "values": {"formation energy": -0.612}, "vCPU_hours": 0.089, "longest_run": "Our DFT code, r²SCAN+SOC single point with band energies (2 atoms, 5×5×5 k-mesh, with a search for the band edges over many further k-points): 18 s on 4 vCPUs (Intel Xeon)"}]}}